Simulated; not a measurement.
{"formula": "SiAs", "space_group": "C2/m", "property": "shifts of the vibrations at Γ with pressure", "method": {"name": "harmonic modes at Γ, from force constants by displacements in r²SCAN+rVV10, in cells with 2% less and more volume, with the shape and atoms relaxed", "program": "The DFT code, with our own scripts for the modes and their slopes", "known_error": "In our tests on 14 insulators without moments, half of 62 measured slopes, all under 10 cm⁻¹ per GPa, were met within 0.4, and nine in ten within 1.1."}, "notes": ["A Grüneisen parameter is −d ln ν/d ln V, and a slope is that times the frequency over the bulk modulus, both at zero pressure and 0 K.", "In our tests, two codes' Grüneisen parameters differed by up to 0.15 for lines above 170 cm⁻¹, and mostly by up to 0.4 for those from 90 to 150, and none under 90 was compared. For a line near 90 cm⁻¹ that pressure softens fast, they were −5.9 and −4.4.", "Polar modes are taken at their transverse frequencies.", "The cell's angles change too, so the axes' changes needn't add up to the volume's.", "The remaining notes are on the crystal's structure and ground state.", "The gap in r²SCAN+rVV10 is typically 20 to 30% too narrow, by our tests."], "structure": {"cell": {"a": 16.235, "b": 3.67, "c": 9.63, "beta": 107.04}, "sites": [["Si", "4i", 0.0665, 0, 0.0901], ["Si", "4i", 0.2629, 0, 0.7063], ["Si", "4i", 0.368, 0, 0.5853], ["As", "4i", 0.0383, 0, 0.322], ["As", "4i", 0.3342, 0, 0.3282], ["As", "4i", 0.3496, 0, 0.9524]], "relaxed_in": "r²SCAN+rVV10", "starting_structure": "a calculated one from the Open Quantum Materials Database"}, "values": {"highest_mode_slope_cm-1_per_GPa": 4.3, "highest_mode_gruneisen_parameter": 0.19, "least_gruneisen_parameter_of_modes_from_50_cm-1": -0.7, "modes": [{"frequency_cm-1": 68, "symmetry": "Ag", "allowed_in": "Raman", "gruneisen_parameter": 0.4, "slope_cm-1_per_GPa": 1.3, "kinetic_energy_and_motion": "As 76%, Si 24%"}, {"frequency_cm-1": 75, "symmetry": "Bu", "allowed_in": "infrared", "gruneisen_parameter": -0.7, "slope_cm-1_per_GPa": -2.2, "kinetic_energy_and_motion": "As 75%, Si 25%"}, {"frequency_cm-1": 76, "symmetry": "Bg", "allowed_in": "Raman", "gruneisen_parameter": 0.0, "slope_cm-1_per_GPa": 0.0, "kinetic_energy_and_motion": "As 76%, Si 24%"}, {"frequency_cm-1": 93, "symmetry": "Ag", "allowed_in": "Raman", "gruneisen_parameter": -0.1, "slope_cm-1_per_GPa": -0.4, "kinetic_energy_and_motion": "As 82%, Si 18%"}, {"frequency_cm-1": 99, "symmetry": "Au", "allowed_in": "infrared", "gruneisen_parameter": -0.1, "slope_cm-1_per_GPa": -0.5, "kinetic_energy_and_motion": "As 76%, Si 24%"}, {"frequency_cm-1": 100, "symmetry": "Bg", "allowed_in": "Raman", "gruneisen_parameter": 0.1, "slope_cm-1_per_GPa": 0.5, "kinetic_energy_and_motion": "As 77%, Si 23%"}, {"frequency_cm-1": 113, "symmetry": "Bg", "allowed_in": "Raman", "gruneisen_parameter": 0.0, "slope_cm-1_per_GPa": -0.2, "kinetic_energy_and_motion": "As 79%, Si 21%"}, {"frequency_cm-1": 115, "symmetry": "Ag", "allowed_in": "Raman", "gruneisen_parameter": 0.1, "slope_cm-1_per_GPa": 0.8, "kinetic_energy_and_motion": "As 80%, Si 20%"}, {"frequency_cm-1": 120, "symmetry": "Au", "allowed_in": "infrared", "gruneisen_parameter": 0.1, "slope_cm-1_per_GPa": 0.3, "kinetic_energy_and_motion": "As 79%, Si 21%"}, {"frequency_cm-1": 132, "symmetry": "Ag", "allowed_in": "Raman", "gruneisen_parameter": 0.2, "slope_cm-1_per_GPa": 1.1, "kinetic_energy_and_motion": "As 76%, Si 24%"}, {"frequency_cm-1": 155, "symmetry": "Bu", "allowed_in": "infrared", "gruneisen_parameter": 0.4, "slope_cm-1_per_GPa": 2.5, "kinetic_energy_and_motion": "As 92%"}, {"frequency_cm-1": 166, "symmetry": "Ag", "allowed_in": "Raman", "gruneisen_parameter": 0.5, "slope_cm-1_per_GPa": 3.4, "kinetic_energy_and_motion": "As 95%"}, {"frequency_cm-1": 169, "symmetry": "Bu", "allowed_in": "infrared", "gruneisen_parameter": -0.1, "slope_cm-1_per_GPa": -0.7, "kinetic_energy_and_motion": "As 82%, Si 18%"}, {"frequency_cm-1": 187, "symmetry": "Bu", "allowed_in": "infrared", "gruneisen_parameter": 0.46, "slope_cm-1_per_GPa": 3.9, "kinetic_energy_and_motion": "As 95%"}, {"frequency_cm-1": 192, "symmetry": "Ag", "allowed_in": "Raman", "gruneisen_parameter": 0.29, "slope_cm-1_per_GPa": 2.4, "kinetic_energy_and_motion": "As 98%"}, {"frequency_cm-1": 272, "symmetry": "Bu", "allowed_in": "infrared", "gruneisen_parameter": 0.09, "slope_cm-1_per_GPa": 1.1, "kinetic_energy_and_motion": "Si 73%, As 27%"}, {"frequency_cm-1": 294, "symmetry": "Ag", "allowed_in": "Raman", "gruneisen_parameter": 0.17, "slope_cm-1_per_GPa": 2.2, "kinetic_energy_and_motion": "Si 62%, As 38%"}, {"frequency_cm-1": 317, "symmetry": "Bu", "allowed_in": "infrared", "gruneisen_parameter": 0.09, "slope_cm-1_per_GPa": 1.3, "kinetic_energy_and_motion": "Si 69%, As 31%"}, {"frequency_cm-1": 348, "symmetry": "Au", "allowed_in": "infrared", "gruneisen_parameter": 0.23, "slope_cm-1_per_GPa": 3.5, "kinetic_energy_and_motion": "Si 76%, As 24%; stretches Si–As"}, {"frequency_cm-1": 353, "symmetry": "Bg", "allowed_in": "Raman", "gruneisen_parameter": 0.22, "slope_cm-1_per_GPa": 3.4, "kinetic_energy_and_motion": "Si 77%, As 23%; stretches Si–As"}, {"frequency_cm-1": 360, "symmetry": "Au", "allowed_in": "infrared", "gruneisen_parameter": 0.19, "slope_cm-1_per_GPa": 3.0, "kinetic_energy_and_motion": "Si 78%, As 22%; stretches Si–As"}, {"frequency_cm-1": 366, "symmetry": "Bg", "allowed_in": "Raman", "gruneisen_parameter": 0.18, "slope_cm-1_per_GPa": 2.9, "kinetic_energy_and_motion": "Si 78%, As 22%; stretches Si–As"}, {"frequency_cm-1": 370, "symmetry": "Au", "allowed_in": "infrared", "gruneisen_parameter": 0.24, "slope_cm-1_per_GPa": 4.0, "kinetic_energy_and_motion": "Si 74%, As 26%; stretches Si–As"}, {"frequency_cm-1": 372, "symmetry": "Bg", "allowed_in": "Raman", "gruneisen_parameter": 0.23, "slope_cm-1_per_GPa": 3.8, "kinetic_energy_and_motion": "Si 77%, As 23%; stretches Si–As"}, {"frequency_cm-1": 390, "symmetry": "Ag", "allowed_in": "Raman", "gruneisen_parameter": 0.18, "slope_cm-1_per_GPa": 3.1, "kinetic_energy_and_motion": "Si 84%, As 16%; stretches Si–As"}, {"frequency_cm-1": 392, "symmetry": "Bu", "allowed_in": "infrared", "gruneisen_parameter": 0.15, "slope_cm-1_per_GPa": 2.6, "kinetic_energy_and_motion": "Si 81%, As 19%; stretches Si–As"}, {"frequency_cm-1": 403, "symmetry": "Bu", "allowed_in": "infrared", "gruneisen_parameter": 0.15, "slope_cm-1_per_GPa": 2.7, "kinetic_energy_and_motion": "Si 79%, As 21%; stretches Si–As"}, {"frequency_cm-1": 413, "symmetry": "Ag", "allowed_in": "Raman", "gruneisen_parameter": 0.15, "slope_cm-1_per_GPa": 2.8, "kinetic_energy_and_motion": "Si 84%, As 16%; stretches Si–As"}, {"frequency_cm-1": 422, "symmetry": "Ag", "allowed_in": "Raman", "gruneisen_parameter": 0.11, "slope_cm-1_per_GPa": 2.1, "kinetic_energy_and_motion": "Si 85%, As 15%; stretches Si–As"}, {"frequency_cm-1": 428, "symmetry": "Bu", "allowed_in": "infrared", "gruneisen_parameter": 0.1, "slope_cm-1_per_GPa": 1.9, "kinetic_energy_and_motion": "Si 92%; stretches Si–As"}, {"frequency_cm-1": 485, "symmetry": "Ag", "allowed_in": "Raman", "gruneisen_parameter": 0.22, "slope_cm-1_per_GPa": 4.8, "kinetic_energy_and_motion": "Si 97%; stretches Si–Si"}, {"frequency_cm-1": 508, "symmetry": "Bu", "allowed_in": "infrared", "gruneisen_parameter": 0.24, "slope_cm-1_per_GPa": 5.3, "kinetic_energy_and_motion": "Si 96%; stretches Si–Si"}, {"frequency_cm-1": 521, "symmetry": "Ag", "allowed_in": "Raman", "gruneisen_parameter": 0.19, "slope_cm-1_per_GPa": 4.3, "kinetic_energy_and_motion": "Si 96%; stretches Si–Si"}], "bulk_modulus_GPa": 23, "percent_change_of_axes_for_1_percent_of_volume": {"a": 0.7, "b": 0.06, "c": 0.48}}, "ground_state": {"method": "r²SCAN+rVV10", "program": "dft", "energy_above_hull_meV_per_atom": 0, "magnetic_order": "none"}, "notes_on_the_results": {"notes": ["A separate calculation of its harmonic spectrum, by frozen waves, found no imaginary mode at its own wavevectors."]}, "run_times": {"this_property": ["r²SCAN+rVV10 relaxation in a fixed cell, 9 runs (12 atoms, 144 k-points): from 10 s (3 steps) to 22 s (5 steps) on 16 vCPUs (AMD EPYC), summing to 2.1 min.", "r²SCAN+rVV10 finite-difference Γ-point phonons with their ground state, 3 runs (12 atoms, 96 k-points): 2.1 to 2.3 min each on 16 vCPUs (AMD EPYC), summing to 6.7 min.", "Together these used 2.4 vCPU-hours."]}}